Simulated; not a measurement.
{"formula": "Ti3CoNi2", "space_group": "P4/mmm", "property": "orbital make-up of the electronic states", "method": {"name": "r²SCAN, with Löwdin's projections of the states", "program": "our DFT code", "known_error": "In our tests on 61 crystals, our DFT code and VASP agreed within 0.05 eV on a centre and 1 point on a share nine times in ten, but another choice of orbitals often changes a share by 10 to 60% of itself, and typically moves a centre by 0.1 eV, or by 0.3 for an early metal's d and 0.7 for a metal's p."}, "notes": ["Our DFT code projects the states on free atoms' orbitals, made orthogonal by Löwdin's method, and our own script averages over energy, so counts and shares are approximate.", "A shell's centre is the mean energy of the middle 80% of its filled states, over all its element's atoms, and its marks are the means around their 10% and 90% points. Its count includes its share of the bonds, so a formally empty shell has one too.", "Energies are from the Fermi level, and states are counted down to −12 eV, or −17 for Ti 3d. A shell may have gaps between its marks, so its centre is a mean and needn't be a level. Weight in a distant band can pull a mark far out, and the centre too.", "Densities of states are of both spins, and are converged to about 5%, except beside narrow peaks and in dips. Those at the Fermi level are averaged over about 0.1 eV, so beside a steep edge they take in its tail.", "The rest of the states lies in shells that aren't named, such as most elements' outer s, or in no orbital, as between the atoms. Most metals' empty p shells aren't projected on, so their neighbours' counts and shares take in part of that weight.", "The remaining notes are on the crystal's structure and ground state.", "r²SCAN puts the magnetic metals Cr, Fe and Co too low in energy beside many of their compounds, so one that has been made can seem unstable, most of all where that element is among its competing phases.", "r²SCAN can give a metal moments that are too large, or that the real one lacks, and can choose the wrong order."], "structure": {"cell": {"a": 2.955, "c": 9.209}, "sites": [["Ti", "1a", 0, 0, 0], ["Ti", "2g", 0, 0, 0.3357], ["Co", "1d", 0.5, 0.5, 0.5], ["Ni", "2h", 0.5, 0.5, 0.1824]], "relaxed_in": "r²SCAN", "starting_structure": "a calculated one from the Alexandria database"}, "values": {"filled_shells": {"Ti 3d": {"electrons_per_atom": 2.9, "centre_eV": -2.28, "lower_mark_eV": -4.2, "upper_mark_eV": -0.3}, "Co 3d": {"electrons_per_atom": 7.8, "centre_eV": -2.67, "lower_mark_eV": -4.1, "upper_mark_eV": -1.5}, "Ni 3d": {"electrons_per_atom": 8.8, "centre_eV": -2.49, "lower_mark_eV": -3.6, "upper_mark_eV": -1.1}}, "states_at_the_fermi_level_per_eV_per_atom": 0.86, "mean_states_per_eV_per_atom_in_ranges_from_the_fermi_level": {"−1.5 to 0 eV": 0.73, "−0.3 to 0 eV": 0.8, "0 to 0.3 eV": 1.02, "0 to 1.5 eV": 1.29}, "shares_at_the_fermi_level_percent": {"Ti 3d": 59, "Ni 3d": 21, "Co 3d": 5, "the rest": 15}, "states_at_the_fermi_level_per_eV_per_atom_of_its_element": {"Ti 3d": 1.02, "Co 3d": 0.24, "Ni 3d": 0.54}}, "ground_state": {"method": "r²SCAN", "program": "our DFT code", "energy_above_hull_meV_per_atom": 47, "magnetic_order": "ferrimagnetic"}, "notes_on_the_results": {"notes": ["Within 1.5 eV of the Fermi level the density of states, per eV and atom and averaged over about 0.1 eV, is highest (1.77) at +1.20 eV. Within 1.5 eV of the Fermi level it is lowest (0.39) at −1.20 eV."]}, "run_times": {"this_property": ["Our DFT code, r²SCAN single point with density of states (6 atoms, 576 k-points, 3,388-point k-mesh for the density of states, spin-polarised): 26 s on 16 vCPUs (Intel Xeon)."]}}